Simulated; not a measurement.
{"formula": "GeO2", "space_group": "P4_2/mnm", "property": "point defect", "of": {"defect": "S on O's site"}, "method": {"name": "HSE06 supercell at one k-point, with the atoms held where r²SCAN left them after a search in PBEsol, and corrected for its size", "program": "VASP 6.6.1, with our DFT code for the band gap and the permittivities, and pydefect 0.10.1 for the correction", "known_error": "This sort of defect wasn't checked systematically, but donors' levels deeper than 0.1 eV were 0.3 eV from measured ones on average, and anion vacancies' 0.5 eV."}, "notes": ["Charges from +2 to −2 were calculated, in a supercell of 96 atoms whose images lie 10.5 Å apart. There, at one mean-value k-point, away from Γ, VASP relaxed 13 defect structures with PBEsol, and then, with r²SCAN, the best at each charge that the defect held. A relaxation stops, often at its first step in the second functional, once it is predicted to gain under 4 meV more in the first or 8 meV in the second, and that gain is counted. One that runs out of steps may have up to 50 meV left. The size correction (after Kumagai and Oba) uses a static permittivity of 10.4 to 14.1 by axis.", "An electron that might trap itself beside it wasn't sought. Only the nearest neighbours are listed, so longer bonds may be left out.", "The remaining notes are on the crystal's structure and ground state.", "The gap in r²SCAN is typically 20 to 30% too narrow, by our tests."], "caution": "Some of these results are doubtful; see the notes after them.", "values": {"host_band_gap_eV": 3.73, "stable_charges": [1, 0], "transition_levels": [{"charges": "+1/0", "above_valence_band_eV": 1.34, "below_conduction_band_eV": 2.39}]}, "structure": {"cell": {"a": 4.411, "c": 2.87}, "sites": [["Ge", "2a", 0, 0, 0], ["O", "4f", 0.306, 0.306, 0]], "relaxed_in": "r²SCAN", "starting_structure": "a calculated one from the Materials Project"}, "ground_state": {"method": "r²SCAN", "program": "our DFT code", "energy_above_hull_meV_per_atom": 0, "magnetic_order": "none"}, "notes_on_the_results": {"notes": ["VASP then ran HSE06 on three of the defect's structures and on the perfect cell, with the atoms held. Those are the states that were stable in r²SCAN or might become so, and the hybrid hasn't tested any other charge. The valence-band top is the perfect cell's highest level, moved by r²SCAN's step from its k-point to the true top, and the gap of 3.7 eV is HSE06's by our DFT code.", "As the Fermi level rises through the gap, the defect's charge goes from +1 to 0. (+1/0) lies 1.34 eV above the valence-band top and 2.39 eV below the conduction-band bottom. No negative state was found to be stable in the gap.", "Counting from the valence-band top, the study from r²SCAN's energies, in the same gap, has (+2/+1) at 0.28 eV; (+1/0) at 1.53 eV. Not all of that study's levels are settled.", "At a charge of 0, it has 3 Ge at 2.11 Å, where O had 3 Ge at 1.88 to 1.91 Å. At a charge of +1, with one unpaired electron and 64% of the atoms' spin on one S, it has 3 Ge at 2.16 Å and 1 O at 2.59 Å, where O had 3 Ge at 1.88 to 1.91 Å and 1 O at 2.42 Å.", "HSE06 often makes so wide a gap too narrow, by a few tenths of an eV or, in the widest, by over 2 eV, so levels may lie further from one edge or both than is given, and one just inside the true gap may be missed.", "The remaining notes are on the crystal's structure and ground state.", "The crystal's relaxation began in space group Pnnm with 6 atoms in the primitive cell, and ended within 0.03 Å of the higher symmetry of space group P4_2/mnm."]}, "run_times": {"this_property": ["Our DFT code, r²SCAN single point (6 atoms, 160 k-points): 4 s on 4 vCPUs (AMD EPYC).", "Our DFT code, HSE06 single point (6 atoms, 200 k-points): 8 s on 16 vCPUs (AMD EPYC).", "Our DFT code, r²SCAN single point with band energies (6 atoms, 490 k-points, bands at 4 k-points): 6 s on 4 vCPUs (AMD EPYC).", "Our DFT code, r²SCAN DFPT Γ-point phonons, permittivity and Born charges with their ground state (6 atoms, 250 k-points, further k-points of its own for the field's response): 23 s on 4 vCPUs (AMD EPYC).", "pydefect, finite-size charge corrections, 16 runs: 2 to 3 s each on 4 vCPUs (AMD EPYC), summing to 43 s.", "Its runs, timed or not, include those on the perfect crystal, and the semilocal search for the defect's structures."]}}